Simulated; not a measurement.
{"formula": "Mo2MnFe5B2", "space_group": "P4/mbm", "property": "Bader charges", "method": {"name": "r²SCAN, with Bader's analysis of the density", "program": "our DFT code", "known_error": "In our tests on over 100 crystals, our DFT code's and VASP's mean charges of an element differed by 0.01 e in the median, and by about 0.3 e at most, in perchlorates, where our DFT code's match a calculation with all the electrons."}, "notes": ["Sites are numbered by element in the order of the structure's list, and are given only where an element's atoms differ by 0.05 e or more.", "A Bader charge is not an oxidation state: in a salt it's usually smaller, and in an alloy it also counts how the atoms share the space.", "Our own script averages the atoms' charges, and gives any maximum of the density on a bond between two like atoms of a non-metal or metalloid to those atoms.", "Electrons between the atoms, as in an electride, count as an atom's unless the density has a maximum there.", "The remaining notes are on the crystal's structure and ground state.", "r²SCAN puts the magnetic metals Cr, Fe and Co too low in energy beside many of their compounds, so one that has been made can seem unstable, most of all where that element is among its competing phases.", "r²SCAN can give a metal moments that are too large, or that the real one lacks, and can choose the wrong order."], "caution": "The crystal's structure or ground state is in some doubt; see the notes after the results.", "structure": {"cell": {"a": 8.487, "c": 3.005}, "sites": [["Mo", "4g", 0.177, 0.677, 0], ["Mn", "2a", 0, 0, 0], ["Fe", "2c", 0, 0.5, 0.5], ["Fe", "8j", 0.067, 0.2158, 0.5], ["B", "4g", 0.3789, 0.8789, 0]], "relaxed_in": "r²SCAN", "starting_structure": "a calculated one from the Alexandria database"}, "values": {"mean_charges_e": {"Mo": 0.64, "Mn": 0.25, "Fe": 0.0, "B": -0.76}, "charges_of_unlike_sites_e": {"Fe1": 0.06, "Fe2": -0.02}, "mean_basin_volumes_Å3": {"Mo": 13.8, "Mn": 11.1, "Fe": 10.6, "B": 8.2}}, "ground_state": {"method": "r²SCAN", "program": "our DFT code", "energy_above_hull_meV_per_atom": 224, "magnetic_order": "antiferromagnetic", "kind_of_order_is_decided_in_this_method": false}, "notes_on_the_results": {"notes": ["The remaining notes are on the crystal's structure and ground state.", "The magnetic order is undecided, since the lowest states are too close to rank with confidence.", "A non-collinear magnetic order, of which none was calculated, is likely to be lower.", "In its magnetic order, a distortion shifts atoms by up to 0.03 Å, which is averaged out in the structure that is given."]}, "run_times": {"this_property": ["Our DFT code, r²SCAN single point with Bader charges (40 atoms, 256 k-points, spin-polarised): 20 min on 16 vCPUs (Intel Xeon)."]}}